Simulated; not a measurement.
{"formula": "Tl2ReI2Cl4", "space_group": "C2/m", "property": "refractive index and optical absorption", "method": {"name": "r²SCAN+rVV10 by independent particles, moved to HSE06's gap, without excitons, local fields, phonons or spin–orbit coupling", "program": "dft", "known_error": "We have no test on magnets, and in our tests on 54 other crystals with direct gaps over 1.2 eV, it missed the refractive index measured below the gap by 3% on average."}, "notes": ["Spin–orbit coupling, which is left out, may change the gap and this spectrum.", "The onsets share the error of HSE06's gap. In our one test on a magnet of a 4d or 5d metal HSE06's gap was about 2 eV wider than the measured one, and in 44 magnetic insulators of 3d metals it missed by 0.7 eV on average.", "The remaining notes are on the crystal's structure and ground state.", "Without a U, the gap in r²SCAN+rVV10 of a compound with moments on an open d shell can be several times too narrow.", "With spin–orbit coupling a gap in r²SCAN+rVV10 is usually too narrow, so it needn't be nearer the real one than the gap without.", "The magnetic orders were compared without spin–orbit coupling, which is strong on Re, and can change which is lowest.", "r²SCAN+rVV10 can choose the wrong magnetic order, or give one to a crystal that really has none."], "structure": {"cell": {"a": 12.802, "b": 7.081, "c": 7.187, "beta": 124.34}, "sites": [["Tl", "4i", 0.25, 0, 0.7942], ["Re", "2a", 0, 0, 0], ["I", "4i", 0.2555, 0, 0.3081], ["Cl", "8j", 0.0221, 0.2347, 0.7917]], "relaxed_in": "r²SCAN+rVV10", "starting_structure": "a calculated one from the Alexandria database"}, "values": {"refractive_index_at_long_wavelengths": 2.27, "electronic_permittivity": 5.15, "refractive_index_at_589_nm": 2.44, "refractive_index_at_589_nm_by_polarisation": {"at 20° from c": 2.39, "along b": 2.4, "at 54° from a": 2.52}, "birefringence_at_long_wavelengths": 0.071, "birefringence_at_589_nm": 0.13, "abbe_number": null, "onset_of_direct_absorption_at_1_per_μm_eV": 2.56, "onset_above_band_gap_eV": 0.16, "onset_of_direct_absorption_at_10_per_μm_eV": 2.84, "direct_absorption_at_589_nm_per_μm": 0, "efficiency_of_an_ideal_solar_cell_0.5_μm_thick_by_direct_absorption_percent": 11.2}, "ground_state": {"method": "r²SCAN+rVV10", "program": "dft", "energy_above_hull_meV_per_atom": 16, "magnetic_order": "antiferromagnetic"}, "notes_on_the_results": {"notes": ["Every transition is moved up by 0.80 eV, which makes the least direct gap 2.45 eV, as in HSE06. The band gap in HSE06 is 2.40 eV, and without phonons nothing is absorbed between the two.", "The transition across r²SCAN+rVV10's least direct gap is weak: its Kane energy 2|p|²/m is 0.03 eV, as a mean over polarisations. The first transition at that point whose mean Kane energy is 1 eV or more lies 2.13 eV higher.", "Some polarisation reaches 1 per μm at 2.51 eV, and at 2.62 eV all of them do, a spread of 0.11 eV. The first polarisation lies at 10° from c and the last at 6° from a, 72° apart.", "Up to 9 eV, the mean ε₂, smoothed by 0.1 eV, has peaks of 1.5 at 2.8 eV, 3.0 at 3.4 eV, 6.8 at 5.1 eV and 6.4 at 5.7 eV.", "The mean index rises by 0.2889 from 656 to 486 nm, for an Abbe number of 5.0, which doesn't count, since the crystal absorbs at or near those wavelengths.", "Sunlight (AM1.5G) offers 7.5 mA/cm² above the band gap of 2.40 eV, of which a film 500 nm thick on a mirror, with no reflection at its front, absorbs 5.8. With only the radiative loss of a perfect absorber with that gap, a film's efficiency would be 11.2%.", "In a magnet one shift for all transitions is crude, and those within an ion's own shell, which colour many such crystals, are missing. With Tl, spin–orbit coupling could lower the edge by anything from almost nothing to about 1.2 eV, and no value from this spectrum is corrected for that. If p, d or f levels of Tl, Re and I form a band edge, spin–orbit coupling mixes them, which can brighten a weak or forbidden transition, though not one that parity forbids, and can shrink the spread between polarisations."]}, "run_times": {"this_property": ["HSE06 single point with band energies (18 atoms, 18 k-points, bands at 7 k-points, spin-polarised): 70 s on 16 vCPUs (Intel Xeon).", "r²SCAN+rVV10 single point with independent-particle optics (18 atoms, 72 k-points, 208 bands, k·p interpolation between the k-points, spin-polarised): 2.1 min on 16 vCPUs (Intel Xeon).", "r²SCAN+rVV10 single point with independent-particle optics (18 atoms, 72 k-points, 1 k-point for the optics, 44 empty bands, spin-polarised): 33 s on 16 vCPUs (AMD EPYC).", "Together these used 61 vCPU-minutes."]}}